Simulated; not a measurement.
{"formula": "NaNiO2", "space_group": "C2/m", "property": "lattice thermal conductivity", "of": {"temperature_K": 300}, "method": {"name": "the phonons' Boltzmann equation with three-phonon, four-phonon and isotope scattering but none by spins, and wave-like tunnelling between branches, on forces from r²SCAN+U", "program": "The DFT code, phono3py 4.13 and FourPhonon 1.3, with our own scripts for the force constants", "known_error": "In our test of r²SCAN near 300 K on 44 crystals that are bonded in three dimensions, it lay typically 13% above single crystals' measured values and 50% above polycrystals', and one in ten was off by a factor of 2. None of those was a metal or a magnet, or held hydrogen."}, "notes": ["The conductivity is a mean over directions, for the perfect lattice as it is at 0 K, whether or not that survives to this temperature.", "The force constants were fitted to the forces in 140 randomly displaced supercells, with Born charges found by perturbation theory with PBEsol+U, on the crystal as relaxed in that, with a U of 6.2 eV on Ni.", "The forces are those of the antiferromagnetic state that was calculated, at 0 K. Heat that the spins carry is left out, and so is their scattering of phonons. That scattering would lower the lattice's part, above all where the spins are disordered. In our test at 300 K, MnF₂, MnO and MnTe, and NiO and Fe₂O₃ with a U, came out at 0.7 to 1.4 times their measured conductivities, but Cr₂O₃ at 3.4 times.", "The strongest bonds set the cubic forces' share, which says little of a loosely held atom.", "The carriers' medians are weighted by the heat that each mode carries, and that of the free path needn't be the product of the other two. These medians follow whichever modes still carry the heat, so more scattering can raise them.", "The carriers' speed along a direction is only its part that way, and the figures that name no direction are of the mean.", "Branches are counted from the lowest at each wavevector.", "The phonons' mesh has 3,762 wavevectors, and a listed mode's share of the heat is that of all its equivalent wavevectors together. The modes nearest Γ also stand for the longer waves that the mesh misses, so their shares, and those of the lowest frequencies, depend on the mesh.", "Tunnelling between branches is in the conductivity, and is left out of the shares of the heat and of the medians.", "The grains' walls are taken to scatter every phonon. The values by axis within one grain include tunnelling.", "The crystal is taken as perfectly ordered, and any mixing of its elements on one kind of site, as in a solid solution, would usually lower the conductivity, and greatly if their masses differ widely.", "The heat capacity and the diffusivity too are the vibrations' alone.", "Wavevectors q are in the reciprocal axes of the conventional cell.", "The remaining notes are on the crystal's structure and ground state.", "In our tests on oxides, the gap in r²SCAN with a U missed measured ones by 0.5 eV on average, and was about as often too wide as too narrow.", "r²SCAN+U can choose the wrong magnetic order, or give one to a crystal that really has none."], "structure": {"cell": {"a": 5.338, "b": 2.831, "c": 5.572, "beta": 110.92}, "sites": [["Na", "2a", 0, 0, 0], ["Ni", "2d", 0, 0.5, 0.5], ["O", "4i", 0.2136, 0, 0.6975]], "relaxed_in": "r²SCAN+U (U = 2.4 eV on Ni)", "starting_structure": "a measured one from the Crystallography Open Database"}, "values": {"conductivity_W_per_m_K": 17, "conductivity_by_axis_W_per_m_K": {"a": 13, "b": 30, "c": 8.6}, "principal_conductivities_W_per_m_K": [8.3, 13, 30], "isotopically_pure_conductivity_W_per_m_K": 18, "conductivity_in_100_nm_grains_W_per_m_K": 13, "conductivity_by_axis_within_one_100_nm_grain_W_per_m_K": {"a": 9.8, "b": 24, "c": 5.7}, "frequency_below_which_heat_is_carried_in_100_nm_grains_cm-1": {"50%": 171, "90%": 337}, "percent_of_heat_by_the_lowest_three_branches_in_100_nm_grains": 67, "lattice_thermal_diffusivity_mm2_per_s": 5.3, "isochoric_heat_capacity_MJ_per_m3_K": 3.27, "heat_carriers": {"median_free_path_nm": 19, "median_speed_km_per_s": 3.7, "median_lifetime_ps": 4.6, "percent_of_heat_capacity_that_carries_half_the_heat": 3.8}, "heat_carriers_along_the_best_direction": {"median_speed_km_per_s": 3.2, "median_lifetime_ps": 3.9, "percent_of_heat_capacity_that_carries_half_the_heat": 3.7}, "heat_carriers_along_the_worst_direction": {"median_speed_km_per_s": 2.4, "median_lifetime_ps": 8.5, "percent_of_heat_capacity_that_carries_half_the_heat": 0.61}, "frequency_below_which_heat_is_carried_cm-1": {"50%": 147, "90%": 308}, "percent_of_heat_by_frequency_cm-1": {"0 to 50": 11, "50 to 100": 19, "100 to 150": 21, "150 to 200": 16, "200 to 250": 15, "250 to 300": 7, "300 to 350": 4, "350 to 400": 2, "over 400": 5}, "percent_of_heat_by_branch": {"1": 22, "2": 25, "3": 26, "4": 9, "5": 5, "6": 5, "7 to 12": 7}, "modes_that_carry_the_most_heat": [{"branch": 3, "at": "q = (0, 1/19, 0)", "equivalent_wavevectors": 2, "frequency_cm-1": 51, "speed_km_per_s": 8.1, "lifetime_ps": 46, "percent_of_heat": 1.9}, {"branch": 3, "at": "q = (1/11, 1/19, −1/9)", "equivalent_wavevectors": 4, "frequency_cm-1": 65, "speed_km_per_s": 6.9, "lifetime_ps": 36, "percent_of_heat": 1.8}, {"branch": 2, "at": "q = (0, 1/19, 1/9)", "equivalent_wavevectors": 4, "frequency_cm-1": 43, "speed_km_per_s": 4.5, "lifetime_ps": 62, "percent_of_heat": 1.4}, {"branch": 3, "at": "q = (0, 0, 1/9)", "equivalent_wavevectors": 2, "frequency_cm-1": 47, "speed_km_per_s": 6.5, "lifetime_ps": 42, "percent_of_heat": 1.2}, {"branch": 1, "at": "q = (1/11, 0, −1/9)", "equivalent_wavevectors": 2, "frequency_cm-1": 26, "speed_km_per_s": 3.5, "lifetime_ps": 140, "percent_of_heat": 1.1}, {"branch": 3, "at": "q = (1/11, 2/19, −1/9)", "equivalent_wavevectors": 4, "frequency_cm-1": 107, "speed_km_per_s": 7.6, "lifetime_ps": 21, "percent_of_heat": 1.0}, {"branch": 2, "at": "q = (1/11, 1/19, 0)", "equivalent_wavevectors": 4, "frequency_cm-1": 37, "speed_km_per_s": 4.2, "lifetime_ps": 49, "percent_of_heat": 0.9}, {"branch": 3, "at": "q = (1/11, 0, 0)", "equivalent_wavevectors": 2, "frequency_cm-1": 40, "speed_km_per_s": 6.6, "lifetime_ps": 36, "percent_of_heat": 0.9}], "heat_capacity_weighted_anharmonic_linewidth_percent_of_frequency": 1.6, "cubic_forces_at_classical_thermal_displacements_percent_of_harmonic": 15, "four_phonon_percent_of_heat_carrying_phonons_scattering": 8, "tunnelling_percent_of_conductivity": 1}, "ground_state": {"method": "r²SCAN+U", "program": "dft", "energy_above_hull_meV_per_atom": 0, "magnetic_order": "antiferromagnetic"}, "notes_on_the_results": {"notes": ["The direction of the lowest principal value lies 8° from the normal to a and b.", "The conductivity would be 10% higher without four-phonon scattering, and 4% lower in the relaxation-time approximation.", "Our own correction for the longest sound waves, which phono3py's mesh samples poorly, gives 6% of the conductivity.", "By the fitted force constants, the lowest optical mode at Γ is 196 cm⁻¹, moving the atoms mostly along a, with 75% of its kinetic energy on Na and 24% on Ni; and the lowest mode of the waves that double the cell, at q = (0, 0, 1/2), is 92 cm⁻¹, moving the atoms mostly along a, with 73% of its kinetic energy on Ni and 27% on O. A mode can be low because its atoms are heavy, so these shares needn't show which atom is held most loosely.", "A separate calculation of its harmonic spectrum, by frozen waves, found no imaginary mode at its own wavevectors."]}, "run_times": {"this_property": ["Drawing of randomly displaced supercells: 2 s on 4 vCPUs (AMD EPYC).", "r²SCAN+U single point, 129 runs (spin-polarised): from 15 s (24 atoms, 18 k-points) to 4.7 min (40 atoms, 18 k-points) on 4 vCPUs, summing to 1.9 h.", "r²SCAN+U single point, 15 runs (spin-polarised): from 8 s (24 atoms, 3×3×3 k-mesh) to 37 s (32 atoms, 18 k-points) on 16 vCPUs, summing to 4.0 min.", "PBEsol+U single point, 6 runs (8 atoms, spin-polarised): from 3 s (60 k-points, light settings) to 12 s (432 k-points) on 4 vCPUs, summing to 45 s.", "PBEsol+U search for the lowest filling of the orbitals, 2 runs (8 atoms, 45 k-points, spin-polarised, light settings): 3 to 4 s each on 4 vCPUs (Intel Xeon).", "PBEsol+U relaxation (8 atoms, 240 k-points, spin-polarised, 6 steps): 22 s on 4 vCPUs (Intel Xeon Platinum 8488C).", "PBEsol+U single point with band energies, 3 runs (8 atoms, 432 k-points, spin-polarised): from 10 s (bands at 44 k-points) to 27 s (bands at 428 k-points) on 4 vCPUs, summing to 52 s.", "PBEsol+U DFPT permittivity and Born charges with their ground state (8 atoms, 432 k-points, 864-point k-mesh for the field's response in a reduced basis, 1,440-point k-mesh for the sum of the electric susceptibility, spin-polarised): 2.9 min on 16 vCPUs (AMD EPYC).", "phono3py and FourPhonon, phonon Boltzmann transport with three-phonon scattering and randomly sampled four-phonon processes, after a fit of force constants to given forces (4 atoms, 3,762 three-phonon q-points): 7.5 min on 16 vCPUs (Intel Xeon).", "Together these used 11 vCPU-hours."]}}